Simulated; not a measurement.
{"formula": "Mg15Si", "space_group": "P-6m2", "property": "plasma frequency and Fermi velocity", "method": {"name": "r²SCAN", "program": "The DFT code and BoltzTraP2 26.3.1", "known_error": "In our tests on 28 metals, its plasma frequencies missed the measured ones by 13% in the median and were mostly too high, most of all in the magnets Fe and FeSn, at 1.7 and 2.6 times the measured."}, "notes": ["BoltzTraP2 interpolated the bands from 850 irreducible k-points. The sums over the Fermi surface are at 300 K, without spin–orbit coupling. The plasma frequency is Drude's, unscreened. All electrons are taken to have one mean free path λ, which isn't calculated. Correlations that make electrons heavier are left out."], "structure": {"cell": {"a": 6.283, "c": 10.193}, "sites": [["Mg", "1a", 0, 0, 0], ["Mg", "2h", "1/3", "2/3", 0.2478], ["Mg", "3j", 0.5016, 0.4984, 0], ["Mg", "3k", 0.4974, 0.5026, 0.5], ["Mg", "6n", 0.8354, 0.1646, 0.2578], ["Si", "1b", 0, 0, 0.5]], "relaxed_in": "r²SCAN", "starting_structure": "a calculated one from the Alexandria database"}, "values": {"plasma_frequency_eV": 4.94, "rms_fermi_velocity_1e5_m_per_s": 7.28, "resistivity_times_mean_free_path_1e-16_ohm_m2": 15.5, "lowest_plasma_frequency_eV": 4.91, "highest_plasma_frequency_eV": 4.95, "resistivity_times_mean_free_path_along_best_axis_1e-16_ohm_m2": 15.5, "resistivity_times_mean_free_path_along_worst_axis_1e-16_ohm_m2": 15.6}, "ground_state": {"method": "r²SCAN", "program": "dft", "energy_above_hull_meV_per_atom": 68, "magnetic_order": "none"}, "notes_on_the_results": {"notes": ["The plasma frequency is 4.95 eV in the ab plane and 4.91 along c, with a root mean square of 4.94. On their own k-mesh, these sums have 0.38 states per eV and atom at the Fermi level.", "The resistivity times λ is 15.5 × 10⁻¹⁶ Ω m² in the ab plane and 15.6 along c, with a harmonic mean of 15.5."]}, "run_times": {"this_property": ["r²SCAN single point with band energies, 9 runs (16 atoms, 196 k-points): from 13 s (bands at 30 k-points) to 63 s (bands at 850 k-points) on 16 vCPUs (AMD EPYC), summing to 4.7 min.", "BoltzTraP2, band interpolation and Boltzmann transport, 5 runs (16 atoms): from 7 s (9 bands, 30 irreducible k-points) to 16 s (10 bands, 850 irreducible k-points) on 4 vCPUs, summing to 46 s.", "Together these used 77 vCPU-minutes."]}}